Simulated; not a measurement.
{"formula": "Ca3Ni8Sn", "space_group": "R3m", "property": "orbital make-up of the electronic states", "method": {"name": "r²SCAN, with Löwdin's projections of the states", "program": "our DFT code", "known_error": "In our tests on 61 crystals, our DFT code and VASP agreed within 0.05 eV on a centre and 1 point on a share nine times in ten, but another choice of orbitals often changes a share by 10 to 60% of itself, and typically moves a centre by 0.1 eV, or by 0.3 for an early metal's d and 0.7 for a metal's p."}, "notes": ["Our DFT code projects the states on free atoms' orbitals, made orthogonal by Löwdin's method, and our own script averages over energy, so counts and shares are approximate.", "A shell's centre is the mean energy of the middle 80% of its filled states, over all its element's atoms, and its marks are the means around their 10% and 90% points. Its count includes its share of the bonds, so a formally empty shell has one too.", "Energies are from the Fermi level, and states are counted down to −12 eV, or −17 for Sn 5s and Sn 5p. A shell may have gaps between its marks, so its centre is a mean and needn't be a level. Weight in a distant band can pull a mark far out, and the centre too.", "Densities of states are of both spins, and are converged to about 5%, except beside narrow peaks and in dips. Those at the Fermi level are averaged over about 0.1 eV, so beside a steep edge they take in its tail.", "The rest of the states lies in shells that aren't named, such as most elements' outer s, or in no orbital, as between the atoms. Most metals' empty p shells aren't projected on, so their neighbours' counts and shares take in part of that weight.", "The empty d shell of Ca is projected on for the shares, and not for the counts.", "The d shell of Ca is wide enough to take in part of the neighbours' states, so its weight at the Fermi level can be too high.", "These states are calculated without spin–orbit coupling, which would split Sn 5p."], "caution": "The crystal's structure or ground state is in some doubt; see the notes after the results.", "structure": {"cell": {"a": 4.979, "c": 24.462}, "sites": [["Ca", "3a", 0, 0, 0], ["Ca", "3a", 0, 0, 0.1258], ["Ca", "3a", 0, 0, 0.501], ["Ni", "3a", 0, 0, 0.3126], ["Ni", "3a", 0, 0, 0.8124], ["Ni", "9b", 0.165, 0.835, 0.8985], ["Ni", "9b", 0.1696, 0.8304, 0.3939], ["Sn", "3a", 0, 0, 0.6248]], "relaxed_in": "r²SCAN", "starting_structure": "a calculated one from the Alexandria database"}, "values": {"filled_shells": {"Ni 3d": {"electrons_per_atom": 9.0, "centre_eV": -1.73, "lower_mark_eV": -3.1, "upper_mark_eV": -0.6}, "Sn 5s": {"electrons_per_atom": 1.6, "centre_eV": -8.03, "lower_mark_eV": -9.4, "upper_mark_eV": -2.5}, "Sn 5p": {"electrons_per_atom": 3.1, "centre_eV": -3.88, "lower_mark_eV": -5.9, "upper_mark_eV": -1.4}}, "states_at_the_fermi_level_per_eV_per_atom": 0.72, "mean_states_per_eV_per_atom_in_ranges_from_the_fermi_level": {"−1.5 to 0 eV": 1.84, "−0.3 to 0 eV": 0.7, "0 to 0.3 eV": 0.72, "0 to 1.5 eV": 0.48}, "shares_at_the_fermi_level_percent": {"Ni 3d": 73, "Ca 3d": 6, "Sn 5p": 6, "Sn 5s": 1, "the rest": 15}, "states_at_the_fermi_level_per_eV_per_atom_of_its_element": {"Ca 3d": 0.18, "Ni 3d": 0.79, "Sn 5s": 0.044, "Sn 5p": 0.47}}, "ground_state": {"method": "r²SCAN", "program": "our DFT code", "energy_above_hull_meV_per_atom": 93, "magnetic_order": "ferromagnetic", "kind_of_order_is_decided_in_this_method": false}, "notes_on_the_results": {"notes": ["Within 1.5 eV of the Fermi level the density of states, per eV and atom and averaged over about 0.1 eV, is highest (2.98) at −0.90 eV. It stays above half of that from −2.98 to −0.48 eV, which reaches beyond those 1.5 eV. Within 1.5 eV of the Fermi level it is lowest (0.18) at +0.90 eV.", "The remaining notes are on the crystal's structure and ground state.", "The magnetic order is undecided, since the lowest states are too close to rank with confidence. DFT often gives a metal weak moments that the real one lacks, so this one's may not be real."]}, "run_times": {"this_property": ["Our DFT code, r²SCAN single point with density of states, 2 runs (12 atoms, 9×9×9 k-mesh, 16×16×16 k-mesh for the density of states, spin-polarised): 3.7 to 7.3 min each on 16 vCPUs.", "Of these, the runs added for the analysis of the shells (methods run: r²SCAN) used 59 vCPU-minutes.", "Of these, the runs added for the analysis of the Fermi level (methods run: r²SCAN) used 1.9 vCPU-hours.", "A calculation may also rest on runs that weren't added for it."]}}